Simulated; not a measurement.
{"formula": "Ca3AgZn3", "space_group": "C2/m", "property": "Bader charges", "method": {"name": "r²SCAN, with Bader's analysis of the density", "program": "our DFT code", "known_error": "In our tests on over 100 crystals, our DFT code's and VASP's mean charges of an element differed by 0.01 e in the median, and by about 0.3 e at most, in perchlorates, where our DFT code's match a calculation with all the electrons."}, "notes": ["Sites are numbered by element in the order of the structure's list, and are given only where an element's atoms differ by 0.05 e or more.", "A Bader charge is not an oxidation state: in a salt it's usually smaller, and in an alloy it also counts how the atoms share the space.", "Our own script averages the atoms' charges, and gives any maximum of the density on a bond between two like atoms of a non-metal or metalloid to those atoms.", "Electrons between the atoms, as in an electride, count as an atom's unless the density has a maximum there."], "values": {"mean_charges_e": {"Ca": 1.33, "Ag": -1.0, "Zn": -1.0}, "charges_of_unlike_sites_e": {"Ca1": 1.36, "Ca2": 1.31, "Ca3": 1.32, "Zn1": -0.46, "Zn2": -1.33, "Zn3": -1.21}, "mean_basin_volumes_Å3": {"Ca": 16.3, "Ag": 28.7, "Zn": 31.0}}, "structure": {"cell": {"a": 10.956, "b": 4.405, "c": 14.998, "beta": 109.3}, "sites": [["Ca", "4i", 0.0351, 0, 0.3842], ["Ca", "4i", 0.1087, 0, 0.9225], ["Ca", "4i", 0.2519, 0, 0.2328], ["Ag", "4i", 0.256, 0, 0.6032], ["Zn", "4i", 0.3741, 0, 0.4599], ["Zn", "4i", 0.4038, 0, 0.9227], ["Zn", "4i", 0.4532, 0, 0.7682]], "relaxed_in": "r²SCAN", "starting_structure": "a calculated one from the Alexandria database"}, "ground_state": {"method": "r²SCAN", "program": "our DFT code", "energy_above_hull_meV_per_atom": 31, "magnetic_order": "none"}, "run_times": {"this_property": ["Our DFT code, r²SCAN single point with Bader charges (14 atoms, 288 k-points): 29 s on 16 vCPUs (AMD EPYC)."]}}